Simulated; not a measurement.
{"formula": "SrMgIn3", "space_group": "I-4m2", "property": "plasma frequency and Fermi velocity", "method": {"name": "r²SCAN", "program": "The DFT code and BoltzTraP2 26.3.1", "known_error": "In our tests on 28 metals, its plasma frequencies missed the measured ones by 13% in the median and were mostly too high, most of all in the magnets Fe and FeSn, at 1.7 and 2.6 times the measured."}, "notes": ["BoltzTraP2 interpolated the bands from 153 irreducible k-points. The sums over the Fermi surface are at 300 K, without spin–orbit coupling. The plasma frequency is Drude's, unscreened. All electrons are taken to have one mean free path λ, which isn't calculated. Correlations that make electrons heavier are left out."], "caution": "The crystal's structure or ground state is in some doubt; see the notes after the results.", "structure": {"cell": {"a": 4.7, "c": 12.64}, "sites": [["Sr", "2a", 0, 0, 0], ["Mg", "2c", 0, 0.5, 0.25], ["In", "2d", 0, 0.5, 0.75], ["In", "4e", 0, 0, 0.389]], "relaxed_in": "r²SCAN", "starting_structure": "a calculated one from the Materials Project"}, "values": {"plasma_frequency_eV": 4.32, "rms_fermi_velocity_1e5_m_per_s": 9.38, "resistivity_times_mean_free_path_1e-16_ohm_m2": 25.3, "lowest_plasma_frequency_eV": 3.1, "highest_plasma_frequency_eV": 4.82, "resistivity_times_mean_free_path_along_best_axis_1e-16_ohm_m2": 20.7, "resistivity_times_mean_free_path_along_worst_axis_1e-16_ohm_m2": 46.1}, "ground_state": {"method": "r²SCAN", "program": "dft", "energy_above_hull_meV_per_atom": 0, "magnetic_order": "none"}, "notes_on_the_results": {"notes": ["The plasma frequency is 4.82 eV in the ab plane and 3.10 along c, with a root mean square of 4.32.", "The resistivity times λ is 20.7 × 10⁻¹⁶ Ω m² in the ab plane and 46.1 along c, with a harmonic mean of 25.3.", "The remaining notes are on the crystal's structure and ground state.", "Learned potentials relaxed some other structures of this formula and put them higher, and DFT didn't calculate them, so one may still be lower."]}, "run_times": {"this_property": ["r²SCAN single point with band energies, 2 runs (5 atoms, 400 k-points): 8 s (bands at 60 k-points) and 27 s (bands at 153 k-points) on 4 vCPUs.", "r²SCAN single point with band energies (5 atoms, 400 k-points, bands at 320 k-points): 18 s on 16 vCPUs (AMD EPYC).", "BoltzTraP2, band interpolation and Boltzmann transport, 2 runs (5 atoms, 3 bands): 4 s (60 irreducible k-points) and 4 s (153 irreducible k-points) on 4 vCPUs (AMD EPYC).", "Together these used 7.7 vCPU-minutes."]}}